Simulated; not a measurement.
{"formula": "CuGaO2", "space_group": "R-3m", "property": "the optical frequencies, with the atoms that move in each", "method": {"name": "lattice dynamics at Γ, starting from the crystal as relaxed in LAK", "program": "VASP 6.6.1", "run_in": "LAK", "as_run": ["VASP calculated the vibrations at Γ from displacements in LAK, for the relaxed crystal."], "in_general": "The harmonic frequencies at the zone centre of the primitive cell are calculated in the ground state's own method and magnetic order, for a metal or an insulator. They leave out the longitudinal shift, anharmonicity and the rest of the zone, so they can't show that a crystal is stable. Against 15 or more crystals' measurements, r²SCAN's and HSE06's highest frequency was typically 2 or 3% off, more if soft. Our DFT code gives the force constants, or VASP the forces on displaced atoms, from which our own scripts take them. The scripts impose the crystal's symmetry and the acoustic sum rule, and find the modes."}, "notes": ["VASP calculated the vibrations at Γ from displacements in LAK, for the relaxed crystal."], "values": {"lowest_optical_vibration_at_Γ_in_cm⁻¹": 131, "highest_vibration_at_Γ_without_the_longitudinal_shift_in_cm⁻¹": 703}, "structure": {"cell": {"a": 3.014, "c": 17.341}, "sites": [["Cu", "3a", 0, 0, 0], ["Ga", "3b", 0, 0, 0.5], ["O", "6c", 0, 0, 0.1085]], "relaxed_in": "LAK", "starting_structure": "a calculated one from the Materials Project"}, "notes_on_the_results": {"notes": ["Optical vibrations at Γ in cm⁻¹, each with the element that has the largest share of its kinetic energy: 131 (×2, 60% Cu), 342 (51% Ga), 358 (×2, 100% O), 368 (×2, 76% O), 591 (80% O), 703 (100% O). In a polar crystal these are the transverse frequencies.", "Each element's frequency in cm⁻¹, if one of its atoms moved in every primitive cell, all in step, with the other atoms held, as a root mean square over sites and directions: Cu 206, Ga 227 and O 455. That leaves out the forces between an atom and its own copies, the nearest 3.0 Å away, so an atom that moved alone could be far faster. The root mean square of all the frequencies at Γ, with the three acoustic ones as zero, is 356 cm⁻¹."]}, "run_times": {"this_calculation": ["VASP, LAK forces in one displaced cell for Γ phonons, 6 runs (4 atoms, 432 k-points): 47 to 71 s each on 16 vCPUs (AMD EPYC), summing to 5.8 min."]}}